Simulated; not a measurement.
{"formula": "FePS", "space_group": "P2/m", "property": "orbital make-up of the electronic states", "method": {"name": "r²SCAN, with Löwdin's projections of the states", "program": "our DFT code", "known_error": "In our tests on 61 crystals, our DFT code and VASP agreed within 0.05 eV on a centre and 1 point on a share nine times in ten, but another choice of orbitals often changes a share by 10 to 60% of itself, and typically moves a centre by 0.1 eV, or by 0.3 for an early metal's d and 0.7 for a metal's p."}, "notes": ["Our DFT code projects the states on free atoms' orbitals, made orthogonal by Löwdin's method, and our own script averages over energy, so counts and shares are approximate.", "A shell's centre is the mean energy of the middle 80% of its filled states, over all its element's atoms, and its marks are the means around their 10% and 90% points. Its count includes its share of the bonds, so a formally empty shell has one too.", "Energies are from the Fermi level, and states are counted down to −12 eV, or −17 for P 3p and S 3p. A shell may have gaps between its marks, so its centre is a mean and needn't be a level. Weight in a distant band can pull a mark far out, and the centre too.", "Densities of states are of both spins, and are converged to about 5%, except beside narrow peaks and in dips. Those at the Fermi level are averaged over about 0.1 eV, so beside a steep edge they take in its tail.", "The rest of the states lies in shells that aren't named, such as most elements' outer s, or in no orbital, as between the atoms. Most metals' empty p shells aren't projected on, so their neighbours' counts and shares take in part of that weight.", "The remaining notes are on the crystal's structure and ground state.", "r²SCAN can give a metal moments that are too large, or that the real one lacks, and can choose the wrong order."], "caution": "The crystal's structure or ground state is in some doubt; see the notes after the results.", "structure": {"cell": {"a": 4.682, "b": 3.104, "c": 5.534, "beta": 91.26}, "sites": [["Fe", "1a", 0, 0, 0], ["Fe", "1h", 0.5, 0.5, 0.5], ["P", "2m", 0.1813, 0, 0.6271], ["S", "2n", 0.3064, 0.5, 0.1328]], "relaxed_in": "r²SCAN", "starting_structure": "a calculated one from the Open Quantum Materials Database"}, "values": {"filled_shells": {"Fe 3d": {"electrons_per_atom": 6.9, "centre_eV": -2.35, "lower_mark_eV": -5.1, "upper_mark_eV": -1.0}, "P 3p": {"electrons_per_atom": 3.5, "centre_eV": -4.12, "lower_mark_eV": -8.8, "upper_mark_eV": -1.5}, "S 3p": {"electrons_per_atom": 4.3, "centre_eV": -5.14, "lower_mark_eV": -8.0, "upper_mark_eV": -2.2}}, "states_at_the_fermi_level_per_eV_per_atom": 0.098, "mean_states_per_eV_per_atom_in_ranges_from_the_fermi_level": {"−1.5 to 0 eV": 0.58, "−0.3 to 0 eV": 0.11, "0 to 0.3 eV": 0.25, "0 to 1.5 eV": 0.43}, "shares_at_the_fermi_level_percent": {"Fe 3d": 67, "S 3p": 16, "P 3p": 11, "the rest": 6}, "states_at_the_fermi_level_per_eV_per_atom_of_its_element": {"Fe 3d": 0.2, "P 3p": 0.031, "S 3p": 0.048}}, "ground_state": {"method": "r²SCAN", "program": "our DFT code", "energy_above_hull_meV_per_atom": 86, "magnetic_order": "ferrimagnetic", "kind_of_order_is_decided_in_this_method": false}, "notes_on_the_results": {"notes": ["Within 1.5 eV of the Fermi level the density of states, per eV and atom and averaged over about 0.1 eV, is highest (1.20) at −1.30 eV. Within 1.5 eV of the Fermi level it is lowest (0.077) at −0.05 eV.", "The remaining notes are on the crystal's structure and ground state.", "The crystal lies 86 meV per atom above another structure of this formula, one from our own calculations in space group P2_1/c.", "Another structure of this formula, one from the Materials Project in space group P2_1/c, lies 49 meV per atom below the crystal."]}, "run_times": {"this_property": ["Our DFT code, r²SCAN single point with density of states (6 atoms, 616 k-points, 3,528-point k-mesh for the density of states, spin-polarised): 63 s on 16 vCPUs (Intel Xeon)."]}}